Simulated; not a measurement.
{"fragment": "Al(CH3CH(CH2)CH3)Cl", "formula": "AlC4H9Cl", "abbreviations": {"CH3CH(CH2)CH3": "isobutyl, C4H9"}, "face": "γ-TiAl(110)", "about": "Part of a network of reactions for the thermal atomic layer deposition of TiAl on itself. The slab was cut from the crystal at rev-vdW-DF2's lattice (a = 2.808, c = 4.064 Å), and is 8.4 Å thick, with its lowest 57% of atoms held and Al outermost. Its indices are those of the usual four-atom cell, whose a is √2 times that one. In rev-vdW-DF2 it had the lowest surface energy, by only 1 to 3%, of 8 endings of 5 low-index faces that aren't polar, each in its smallest cell, at chemical potentials midway between those of the film's equilibria with its two neighbouring solids. In rev-vdW-DF2's tests of this slab with Cl, CO and an adatom, a finer k-mesh than the energies' moved an energy of adsorption by up to 0.02 eV (1.3%), a wider cell (where the site was the same) by 0.02 eV (1.4%), and more held layers by 0.09 eV (6.0%), where the percentages are of those energies' mean size. The film is taken to be this form of the crystal, though it may grow in another, or be amorphous. The clean slab has no moment in rev-vdW-DF2, but r²SCAN+rVV10 has a magnetic state that is 5 meV an atom lower, which isn't used.", "method": "Plane-wave PAW DFT. rev-vdW-DF2 made the structures and vibrations, from starts that learned potentials proposed, and r²SCAN+rVV10, optB88-vdW and RPBE are single points on those structures. optB88-vdW is close kin to rev-vdW-DF2, so their agreement shows little, and RPBE has no dispersion, so it binds large fragments too weakly. A star marks what is adsorbed. Each fragment is alone in its cell on a clean face, where a film that grows is crowded and rough. Energies are electronic, with no zero-point energy unless they say so. The slab is Al48Ti36, with its lowest 48 atoms held, in a cell of 1.37 nm² by 27.5 Å, with a dipole correction. Its k-mesh is 2×2 shifted for structures and 3×3 for energies, which are extrapolated from a Gaussian smearing of 0.2 eV. Each energy had a search for lower electronic states. rev-vdW-DF2's also tested for a magnet, and the other methods have spin only where it found one. Free molecules and solids were relaxed in rev-vdW-DF2 too, in cells and meshes of their own, and each method has one cutoff for them and the slab. Atoms count as bonded within 1.22 times the sum of their covalent radii plus 0.1 Å, and hollows of different stacking aren't told apart. Wavenumbers are with the slab held still, so by the reduced mass the stretch of a bond to one of its atoms is too low, by up to about half where that atom is much the lighter.", "search": "The learned potential PET-MAD relaxed 112 starts, which were made by docking it at random sites. It then tried 96 changes to the lowest. Another learned potential relaxed 144 more starts. DFT relaxed 5 of the proposed structures.", "known_errors": ["Against 9 binding energies of H, O and small molecules on Ru, Rh and Ir, derived from measurements, the mean absolute error was 0.33 eV (29% of the mean size) in rev-vdW-DF2, 0.49 (43%) in r²SCAN+rVV10, 0.33 (29%) in optB88-vdW and 0.29 (25%) in RPBE. In rev-vdW-DF2, all of them were too strong. RPBE's error is mostly that of NH₃ and two alkanes, which it binds too weakly or not at all. In rev-vdW-DF2, 7 differences between them of over 0.2 eV (0.61 on average) were 25% off, and 100% had the right sign. So rev-vdW-DF2 missed our pass mark (0.2 eV and 25%, with differences under 50% off and 85% right in sign). Trends between faces are barely tested. No measured case had a halogen, a precursor or a large ligand, or was on Mo or a compound.", "In all 26 whole reactions that were checked against tabulated enthalpies (of metal halides, carbonyls and RuO₄), all four methods put the way from the gaseous precursor to the film too far uphill, by a mean 1.6 to 1.9 eV a molecule (47% to 57% of the mean size). Their spread doesn't show this error, and how it's shared among the steps is unknown.", "A random 75 early fragments were searched again, about three times as hard and from another seed. In rev-vdW-DF2 that found a state over 0.1 eV lower (3% of a mean formation energy) in 6 of them, by at most 0.8 eV. The larger ones among them had had about 50 to 65 starts on PET-MAD, where later ones have 112."], "first_starts_that_became_something_else_on_PET-MAD": {"Al(CH3CH(CH2)CH3)* + Cl*": 1}, "formation_energy_eV": {"reaction": "Al(solid) + 4 CH4(g) + HCl(g) → Al(CH3CH(CH2)CH3)Cl* + 4 H2(g)", "rev-vdW-DF2": 0.03, "r²SCAN+rVV10": 0.23, "optB88-vdW": -0.16, "RPBE": 1.41, "range": "1.57 eV, 343% of their mean size (0.39 eV without RPBE)", "signs": "differ"}, "in_rev-vdW-DF2": {"bonded": "Al to 4 Al and 1 Ti; Cl to 1 Al", "bonds_to_the_slab_Å": {"Al1–Ti(s)": [2.67], "Al1–Al(s)": [2.85, 2.87, 2.93, 2.94], "Cl15–Al(s)": [2.37]}, "own_bonds_Å": {"Al1–C2": 2.0, "C2–C5": 1.54, "C5–C7": 1.53, "C5–C11": 1.53, "Al1–Cl15": 2.42}, "bader_charge_e": -0.61, "bader_charges_e": {"Al1": 1.01, "C2": -0.67, "C5": 0.08, "C7": 0.02, "C11": 0.02, "Cl15": -0.89}, "work_function_eV": {"clean": 4.29, "with_it": 4.39}, "d_band_centre_of_the_bonded_atoms_when_clean_eV": 1.13, "largest_move_of_a_slab_atom_Å": 0.19, "structure_Å": "Al1 0.00 0.00 1.40; C2 0.74 -0.93 3.00; H3 0.57 -0.30 3.90; H4 1.84 -1.00 2.88; C5 0.16 -2.34 3.23; H6 0.20 -2.89 2.27; C7 -1.30 -2.28 3.67; H8 -1.40 -1.74 4.63; H9 -1.72 -3.29 3.81; H10 -1.93 -1.75 2.94; C11 1.00 -3.13 4.24; H12 1.01 -2.63 5.22; H13 2.05 -3.22 3.89; H14 0.60 -4.15 4.38; Cl15 -1.65 1.42 2.46; Ti(s) 0.00 0.07 -1.27; Al(s) -2.07 -1.35 -0.03; Al(s) 2.18 -1.32 -0.05; Al(s) -2.10 1.50 0.14; Al(s) 2.14 1.45 0.00"}, "run_times": ["a search for a fragment's poses with the learned potential PET-MAD (99 atoms): 1,748 s on 16 vCPUs (Intel Xeon).", "relaxations with a learned potential, and not DFT (99 atoms): 29 s on one shared H100.", "rev-vdW-DF2 relaxation of a slab, 6 runs (84 to 99 atoms): 24 to 435 s each on 16 vCPUs (AMD EPYC, Intel Xeon).", "rev-vdW-DF2 single point on a slab, with a search for lower electronic states, 3 runs (84 to 99 atoms): 22 to 872 s each on 16 vCPUs (AMD EPYC, Intel Xeon).", "r²SCAN+rVV10 single point on a slab, with a search for lower electronic states, 2 runs (84 to 99 atoms): 122 to 174 s each on 16 vCPUs (AMD EPYC).", "optB88-vdW single point on a slab, with a search for lower electronic states, 2 runs (84 to 99 atoms): 37 to 49 s each on 16 vCPUs (AMD EPYC).", "RPBE single point on a slab, with a search for lower electronic states, 2 runs (84 to 99 atoms): 27 to 152 s each on 16 vCPUs (AMD EPYC, Intel Xeon).", "rev-vdW-DF2 force constants of an adsorbate by finite differences in the DFT code, 3 runs (99 atoms): 1,121 to 2,179 s each on 16 vCPUs (Intel Xeon)."]}